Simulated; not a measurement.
{"formula": "MgAlH5", "space_group": "C222_1", "property": "Bader charges", "method": {"name": "r²SCAN, with Bader's analysis of the density", "program": "our DFT code", "known_error": "In our tests on over 100 crystals, our DFT code's and VASP's mean charges of an element differed by 0.01 e in the median, and by about 0.3 e at most, in perchlorates, where our DFT code's match a calculation with all the electrons."}, "notes": ["A Bader charge is not an oxidation state: in a salt it's usually smaller, and in an alloy it also counts how the atoms share the space.", "Our own script averages the atoms' charges, and gives any maximum of the density on a bond between two like atoms of a non-metal or metalloid to those atoms.", "The remaining notes are on the crystal's structure and ground state.", "The gap in r²SCAN is typically 20 to 30% too narrow, by our tests."], "caution": "The crystal's structure or ground state is in some doubt; see the notes after the results.", "values": {"mean_charges_e": {"Mg": 1.68, "Al": 2.37, "H": -0.81}, "mean_basin_volumes_Å3": {"Mg": 5.9, "Al": 4.5, "H": 10.4}}, "structure": {"cell": {"a": 4.522, "b": 12.959, "c": 4.247}, "sites": [["Mg", "4b", 0, 0.1797, 0.25], ["Al", "4b", 0, 0.4083, 0.25], ["H", "4a", 0.6573, 0, 0], ["H", "8c", 0.1551, 0.3051, 0.0293], ["H", "8c", 0.1962, 0.094, 0.9734]], "relaxed_in": "r²SCAN", "starting_structure": "a calculated one from the Materials Project"}, "ground_state": {"method": "r²SCAN", "program": "our DFT code", "energy_above_hull_meV_per_atom": 9, "magnetic_order": "none"}, "notes_on_the_results": {"notes": ["The remaining notes are on the crystal's structure and ground state.", "Learned potentials relaxed some other structures of this formula and put them higher, and DFT didn't calculate them, so one may still be lower."]}, "run_times": {"this_property": ["Our DFT code, r²SCAN single point with Bader charges (14 atoms, 288 k-points): 8 s on 4 vCPUs (AMD EPYC)."]}}